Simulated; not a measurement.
{"formula": "CoAu2F8", "space_group": "C2/m", "property": "one free layer's structure and bands, and the energy to peel it off the crystal", "method": {"name": "r²SCAN+U+rVV10 (U = 2.3 eV on Co)", "program": "dft", "known_error": "Layers with moments or a Hubbard U are all but untested against measurement, and in our tests of r²SCAN+rVV10 on others its exfoliation energies lay within the wide scatter of measurements for three crystals and 35% under the one measurement for a fourth, and of gapless layers only graphene has been compared, whose work function it put 0.3 eV too low."}, "notes": ["The layer's gap and levels depend on the Hubbard U, and on the program: in our tests on three such layers, two programs' gaps differed by 0.03 to 0.5 eV.", "The layer's values leave out spin–orbit coupling.", "The free layer keeps the order of spins that it has within the crystal, and no other was tried.", "The layer was relaxed with about 14 Å of vacuum between its images, keeping its symmetry, and wasn't tested for distortions or unstable vibrations. Its cell is converged to about 0.3% by its stress, with any steps made between relaxations in fixed cells.", "The space group and the ground state are the bulk crystal's, as are the sizes of the errors in the later notes, though their warnings about the method hold for the layer too.", "The remaining notes are on the crystal's structure and ground state.", "r²SCAN+U+rVV10 can choose the wrong magnetic order, or give one to a crystal that really has none."], "caution": "Some of these results are doubtful; see the notes after them.", "values": {"exfoliation_energy_meV_per_Å2": 37.8, "exfoliation_energy_meV_per_atom": 98, "layer_band_gap_eV": 0.0, "layer_states_at_fermi_level_per_eV_per_atom": 0.14, "layer_work_function_eV": 7.51, "layer_magnetic_order": "ferromagnetic", "layer_net_moment_μB_per_formula_unit": 3.77, "layer_thickness_between_outermost_nuclei_Å": 2.87, "layer_strain_when_freed_percent": {"least": -0.7, "greatest": 0.6}, "layer_spacing_in_the_crystal_Å": 4.95, "shortest_contact_between_layers_Å": 2.61}, "structure": {"free_layer": {"layer_group_in_its_standard_setting": "p2/m11", "cell": {"a": 4.167, "b": 6.841, "gamma": 90.0}, "columns": ["element", "x", "y", "height_Å", "moment_within_its_sphere_μB"], "atoms": [["Co", 0.0, 0.5, 0.0, 2.91], ["Au", 0.8395, 0.0, -1.323, -0.04], ["Au", 0.1605, 0.0, 1.323, -0.04], ["F", 0.3428, 0.0, -1.436, -0.01], ["F", 0.8319, 0.2846, -1.292, 0.03], ["F", 0.8319, 0.7154, -1.292, 0.03], ["F", 0.3284, 0.5, -1.069, 0.24], ["F", 0.6716, 0.5, 1.069, 0.24], ["F", 0.1681, 0.2846, 1.292, 0.03], ["F", 0.1681, 0.7154, 1.292, 0.03], ["F", 0.6572, 0.0, 1.436, -0.01]], "relaxed_in": "r²SCAN+U+rVV10 (U = 2.3 eV on Co)"}, "bulk_crystal": {"cell": {"a": 10.289, "b": 6.798, "c": 4.195, "beta": 105.75}, "sites": [["Co", "2a", 0, 0, 0], ["Au", "4i", 0.3633, 0, 0.7558], ["F", "4i", 0.1079, 0, 0.7382], ["F", "4i", 0.3676, 0, 0.2625], ["F", "8j", 0.1296, 0.2111, 0.2492]], "relaxed_in": "r²SCAN+U+rVV10 (U = 2.3 eV on Co)", "starting_structure": "a calculated one from the Alexandria database"}}, "ground_state": {"method": "r²SCAN+U+rVV10", "program": "dft", "energy_above_hull_meV_per_atom": 131, "magnetic_order": "ferromagnetic", "kind_of_order_is_decided_in_this_method": false}, "notes_on_the_results": {"notes": ["Its electrons with a Hubbard U keep the orbitals that they fill in the crystal.", "The shortest contact between the crystal's layers is Au–F, which may be partly a chemical bond, unlike those in the van der Waals crystals of our tests.", "The remaining notes are on the crystal's structure and ground state.", "The crystal lies 131 meV per atom above another structure of this formula, one built by analogy with a form of NiAu₂F₈, in space group P2_1/c.", "The magnetic order is undecided, since the lowest states are too close to rank with confidence.", "The crystal comes out as a metal with its U, which suits insulators: a U favours moments, and an order of charges or orbitals that would open a gap can be missed."]}, "run_times": {"this_property": ["r²SCAN+U+rVV10 single point, 5 runs (11 atoms, spin-polarised): from 59 s (104 k-points, cell with vacuum) to 2.2 min (1,456 k-points) on 16 vCPUs (Intel Xeon), summing to 7.1 min.", "r²SCAN+U+rVV10 relaxation in a fixed cell, 4 runs (11 atoms, 104 k-points, spin-polarised, cell with vacuum): from 47 s (4 steps) to 1.7 min (5 steps) on 16 vCPUs (Intel Xeon), summing to 5.0 min.", "r²SCAN+U+rVV10 single point with band energies (11 atoms, 104 k-points, bands at 154 k-points, spin-polarised, cell with vacuum): 59 s on 16 vCPUs (Intel Xeon).", "Together these used 3.5 vCPU-hours."]}}